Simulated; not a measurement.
{"formula": "ZrNiSi", "space_group": "Pnma", "property": "surface energy and work function", "of": {"face": "(1 0 0)", "termination": "half a plane of Zr, with half a plane of Zr at 0.20 Å and Ni at 1.00 Å beneath it as cut"}, "method": {"name": "r²SCAN on a slab", "program": "dft", "known_error": "In our r²SCAN tests, work functions were 0.2 eV too low on average and up to 0.7 (37 faces of 16 crystals), and five elements' mean surface energies within 21% of measurement; compounds' are untested."}, "notes": ["The slab has no spin, so any moment that Ni would take up at the face is left out.", "The surface stress is rough: in our test on one face of a metal, it went from 0.8 to 1.9 N/m with the mesh and the thickness.", "The cut isn't flat, but goes round some atoms.", "The cut breaks 21.8 Zr–Ni (2.82 to 3.07 Å), 18.1 Zr–Si (2.72 to 2.76 Å), 7.3 Ni–Ni (2.77 Å), 7.3 Ni–Si (2.39 Å) and 7.3 Zr–Zr (3.36 Å) bonds per nm², for the two new faces together.", "The slab is bare and stoichiometric. A learned potential (PET-OMat) chose its cut and starting positions, from which r²SCAN relaxed it. A reconstruction may have been missed, and no other thickness was tried."], "caution": "The crystal's structure or ground state is in some doubt; see the notes after the results.", "values": {"surface_energy_J_per_m2": 2.52, "work_function_eV": 3.66, "tensile_surface_stress_averaged_over_directions_N_per_m": 1.8, "outer_atoms_move_out_from_slab_middle_A": {"Zr": -0.2}}, "structure": {"cell": {"a": 6.467, "b": 3.799, "c": 7.252}, "sites": [["Zr", "4c", 0.0152, 0.25, 0.187], ["Ni", "4c", 0.1396, 0.25, 0.5613], ["Si", "4c", 0.2747, 0.25, 0.8885]], "relaxed_in": "r²SCAN", "starting_structure": "a calculated one from the Materials Project", "slab": {"atoms": 48, "thickness_A": 12.9, "surface_cell": {"a": 3.8, "b": 14.5, "gamma": 90.0}}}, "ground_state": {"method": "r²SCAN", "program": "dft", "energy_above_hull_meV_per_atom": 0, "magnetic_order": "none"}, "notes_on_the_results": {"notes": ["The remaining notes are on the crystal's structure and ground state.", "Learned potentials relaxed some other structures of this formula and put them higher, and DFT didn't calculate them, so one may still be lower."]}, "run_times": {"this_property": ["The learned potential PET-OMat, first guess at the structure, which DFT may not use (12 atoms): 8 s on 4 vCPUs (AMD EPYC).", "The learned potential PET-OMat, screening and relaxations of candidate slabs, 3 runs (at most 112 atoms): from 42 s (1 face) to 3.4 min (13 faces) on 16 vCPUs (AMD EPYC), summing to 5.0 min.", "r²SCAN relaxation in a fixed cell, 4 runs (cell with vacuum): from 31 s (24 atoms, 60 k-points, 5 steps) to 86 s (48 atoms, 30 k-points, 6 steps) on 16 vCPUs (AMD EPYC), summing to 3.9 min.", "r²SCAN single point, 6 runs: from 24 s (12 atoms, 1,215 k-points) to 65 s (24 atoms, 135 k-points, cell with vacuum) on 16 vCPUs (AMD EPYC), summing to 4.6 min.", "r²SCAN single point (12 atoms, 1,260 k-points): 61 s on 4 vCPUs (AMD EPYC).", "Together these used 3.7 vCPU-hours.", "These runs were for 4 cuts of its faces together."]}}